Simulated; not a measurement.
{"formula": "La3Co7Ni2", "space_group": "R-3m", "property": "Bader charges", "method": {"name": "r²SCAN, with Bader's analysis of the density", "program": "our DFT code", "known_error": "In our tests on over 100 crystals, our DFT code's and VASP's mean charges of an element differed by 0.01 e in the median, and by about 0.3 e at most, in perchlorates, where our DFT code's match a calculation with all the electrons."}, "notes": ["Sites are numbered by element in the order of the structure's list, and are given only where an element's atoms differ by 0.05 e or more.", "A Bader charge is not an oxidation state: in a salt it's usually smaller, and in an alloy it also counts how the atoms share the space.", "Our own script averages the atoms' charges, and gives any maximum of the density on a bond between two like atoms of a non-metal or metalloid to those atoms.", "Electrons between the atoms, as in an electride, count as an atom's unless the density has a maximum there.", "The remaining notes are on the crystal's structure and ground state.", "r²SCAN puts the magnetic metals Cr, Fe and Co too low in energy beside many of their compounds, so one that has been made can seem unstable, most of all where that element is among its competing phases.", "r²SCAN can give a metal moments that are too large, or that the real one lacks, and can choose the wrong order."], "caution": "The crystal's structure or ground state is in some doubt; see the notes after the results.", "structure": {"cell": {"a": 4.961, "c": 26.265}, "sites": [["La", "3a", 0, 0, 0], ["La", "6c", 0, 0, 0.138], ["Co", "3b", 0, 0, 0.5], ["Co", "18h", 0.1654, 0.8346, 0.4114], ["Ni", "6c", 0, 0, 0.3325]], "relaxed_in": "r²SCAN", "starting_structure": "a calculated one from the Alexandria database"}, "values": {"mean_charges_e": {"La": 1.16, "Co": -0.38, "Ni": -0.4}, "charges_of_unlike_sites_e": {"La1": 1.36, "La2": 1.07, "Co1": -0.47, "Co2": -0.37}, "mean_basin_volumes_Å3": {"La": 19.7, "Co": 14.5, "Ni": 13.1}}, "ground_state": {"method": "r²SCAN", "program": "our DFT code", "energy_above_hull_meV_per_atom": 90, "magnetic_order": "ferrimagnetic", "kind_of_order_is_decided_in_this_method": false}, "notes_on_the_results": {"notes": ["The remaining notes are on the crystal's structure and ground state.", "The magnetic order is undecided, since most of the net moment is that of Co spins, alone or in chains or layers, on which the other spins' couplings largely cancel, and no order was obtained that differs only in that these alternate.", "In its magnetic order, a distortion shifts atoms by up to 0.01 Å, which is averaged out in the structure that is given."]}, "run_times": {"this_property": ["Our DFT code, r²SCAN single point with Bader charges (12 atoms, 500 k-points, spin-polarised): 66 s on 16 vCPUs (Intel Xeon)."]}}